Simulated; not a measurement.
{"formula": "Ag2CdO4", "space_group": "I4_1/amd", "property": "relaxed structure and formation energy", "method": {"name": "r²SCAN", "program": "dft", "known_error": "On oxides and halides in our tests, it missed measured formation enthalpies by 0.07 eV per atom and volumes by 1% on average. Its competing phases and elements may have used any of our builds. Put on one zero, their energies agreed within 0.13 meV per atom in nine of ten, but about one magnetic run in fifty ended in another state."}, "notes": ["A learned potential took the relaxation's first steps, and DFT finished it. No distortion of lower symmetry was looked for, except any that an order of spins or orbitals brings, so the crystal may be unstable against one.", "The hull is built from a list of measured and predicted phases of these elements, in the same method. Most of those were relaxed by a learned potential and then loosely by DFT, which in a few left the potential's cell as it was.", "In our tests the cohesive energies of 22 transition metals missed by 0.4 eV per atom on average, and a compound carries its elements' errors in proportion.", "The formation energy is relative to fcc Ag, hcp Cd and O₂ molecules.", "The relaxed crystal is itself among the listed phases, one from the Materials Project.", "The gap of an oxide of Zn, Cd, In or tetravalent Sn in r²SCAN is often half the real one."], "values": {"formation_energy_eV_per_atom": -0.35, "energy_above_hull_meV_per_atom": 117, "cohesive_energy_eV_per_atom": 2.95, "band_gap_eV": 0.82, "gap_is_direct": false, "least_direct_gap_eV": 1.11, "density_g_per_cm3": 6.47, "volume_Å3_per_atom": 14.39, "magnetic_order": "none", "dimensions_of_bonding": 3, "is_polar": false, "nearest_neighbours_Å": {"Ag–O": 2.01, "Cd–O": 2.19}, "neighbours": {"Ag": "6 O (4 at 2.01 and 2 at 2.82 Å) [AgO₄ square, angles 85 to 95°]", "Cd": "4 O at 2.19 Å [CdO₄ tetrahedron, angles 93 to 118°]", "O": "3 Ag (2 at 2.01 and 1 at 2.82 Å) and 1 Cd at 2.19 Å"}, "shortest_distances_of_other_pairs_Å": {"Ag–Ag": 2.96, "Ag–Cd": 3.6}, "lowest_mixture_of_other_formulas": [{"formula": "AgO", "space_group": "P2_1/c", "share_of_atoms": 0.571, "formation_energy_eV_per_atom": -0.156, "structure_is_from": "the Materials Project"}, {"formula": "CdO", "space_group": "Fm-3m", "share_of_atoms": 0.286, "formation_energy_eV_per_atom": -1.257, "structure_is_from": "the Materials Project"}, {"formula": "O2", "space_group": "C2/m", "share_of_atoms": 0.143, "formation_energy_eV_per_atom": -0.028, "structure_is_from": "the Materials Project"}], "energy_above_that_mixture_meV_per_atom": 102}, "structure": {"origin_choice": 2, "cell": {"a": 5.91, "c": 11.531}, "sites": [["Ag", "8c", 0, 0, 0], ["Cd", "4b", 0, 0.25, 0.375], ["O", "16h", 0, 0.02, 0.7554]], "relaxed_in": "r²SCAN", "before_relaxation": {"source": "a calculated one from the Materials Project", "space_group": "I4_1/amd", "origin_choice": 2, "cell": {"a": 6.013, "c": 11.788}, "sites": [["Ag", "8c", 0, 0, 0], ["Cd", "4b", 0, 0.25, 0.375], ["O", "16h", 0, 0.0193, 0.7557]]}}, "notes_on_the_results": {"notes": ["Through its 6 O, Ag shares edges with 6 Ag, and corners with 6 Cd. Through its 4 O, Cd shares corners with 12 Ag.", "The crystal lies 117 meV per atom above another structure of this formula, one built by analogy with a form of Cu₂CdO₄, in space group I4_1/a. That structure has a formation energy of −0.468 eV per atom and 12.4 Å³ per atom, and is listed with 14 atoms in its primitive cell. On its own mesh of k-points, that structure's gap is 1.1 eV in r²SCAN.", "No lower state came from starting with parallel or opposed spins.", "The band gap is indirect, from Γ to a point near k = (0.48, 0.45, 0.5). The least direct gap lies at a point near k = (0.42, 0.41, 0.47). Here k is in the reciprocal axes of the conventional cell."]}, "run_times": {"relaxation_and_ground_state": ["The learned potential PET-MAD, first guess at the structure, which DFT may not use (14 atoms): 17 s on 4 vCPUs (Intel Xeon).", "r²SCAN single point, 5 runs (14 atoms): from 5 s (75 k-points, light settings) to 24 s (75 k-points, spin-polarised, light settings) on 4 vCPUs, summing to 63 s.", "r²SCAN relaxation (14 atoms, 5×5×5 k-mesh, 6 steps): 15 s on 4 vCPUs (Intel Xeon Platinum 8488C).", "r²SCAN single point with band energies (14 atoms, 147 k-points, bands at 71 k-points): 4 s on 16 vCPUs (Intel Xeon 6975P-C).", "r²SCAN single point with band energies, 2 runs (14 atoms, 147 k-points): 10 s (bands at 15 k-points) and 10 s (bands at 30 k-points) on 4 vCPUs.", "Together these used 8.7 vCPU-minutes."]}}